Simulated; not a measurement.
{"formula": "Hf2Mn", "space_group": "P-3m1", "property": "magnetocrystalline anisotropy and orbital moments", "method": {"name": "r²SCAN with spin–orbit coupling, in the projected form, by second variation, summed by tetrahedra", "program": "dft", "known_error": "On 20 ferromagnetic metals in our tests, given their measured structures and orders, it had the measured easy direction for 16 and the anisotropy constant within a factor of two for 10, but another order can reverse its sign. r²SCAN has no unique form for spins that can tilt. On 60 random magnets with small cells, in the DFT code but with smearing, older PAW data and coarser k-meshes, the spin–orbit part in its multicollinear form, which we trust less, differed from the projected form's by a median of 21%, and had the other sign for 6. In the projected form, second variation came within 10% of self-consistent runs for 56 of the 58 of those that had both."}, "notes": ["With so heavy an element, second variation can be a third off a self-consistent result.", "The anisotropy is for 0 K, and includes the dipolar energy. We haven't tested the orbital moments against measurements.", "The remaining notes are on the crystal's structure and ground state.", "r²SCAN can give a metal moments that are too large, or that the real one lacks, and can choose the wrong order.", "r²SCAN's large moments on Mn made several metals' volumes over 5% too large in our tests."], "caution": "The crystal's structure or ground state is in some doubt; see the notes after the results.", "values": {"anisotropy_constant_MJ_per_m3": 0.42, "anisotropy_energy_meV_per_magnetic_atom": 0.15, "easy_axis": "c", "direction_is_clear_of_the_k_point_error": true, "orbital_moments_μB": {"spins along c": {"Hf": -0.047, "Mn": -0.031}, "spins along a": {"Hf": -0.035, "Mn": -0.035}}}, "structure": {"cell": {"a": 4.702, "c": 3.043}, "sites": [["Hf", "2d", "1/3", "2/3", 0.2701], ["Mn", "1a", 0, 0, 0]], "relaxed_in": "r²SCAN", "starting_structure": "a guess, made by putting other elements into a known structure and scaling its cell"}, "ground_state": {"method": "r²SCAN", "program": "dft", "energy_above_hull_meV_per_atom": 182, "magnetic_order": "antiferromagnetic"}, "notes_on_the_results": {"notes": ["In the calculated order, spins are opposed in all of the Mn–Mn pairs at 3.04 Å. The real crystal's pattern can be another.", "Spin–orbit coupling is added to the collinear state by second variation. In r²SCAN the spin moments within atomic spheres are Hf ±0.21, Mn ±3.51 μB.", "The easy axis is c. Spins at right angles to it, along a, cost 0.154 meV per magnetic atom more, so K = 0.42 MJ/m³, to within about 0.12 from the k-points and how they are summed.", "In meV per magnetic atom, the energy along a less that along c is made of +0.116 from spin–orbit coupling in second variation with smearing, +0.087 from removing the smearing and −0.050 from the dipolar fields between the atoms (without a sample's shape). Half the change in each element's spin–orbit energy is Hf −0.093, Mn +0.350. That splits what two elements cause together equally between them, and would add up to the first part if second order were exact. Here the shares add up to +0.257, which is far from it, so they are at best a rough guide to which element causes the anisotropy.", "Orbital moments are means over a site's atoms, projected on orthogonalised (Löwdin) atomic orbitals, in second variation, and positive where parallel to the atom's spin.", "The dipolar part is summed over the spin density of the run without spin–orbit coupling. It leaves out each atom's field on itself, taking an atom to be all the points that lie nearest to it. With touching spheres as the atoms, it would be −0.047 meV per magnetic atom, in place of −0.050.", "In its projected form, r²SCAN sees the spin density only along the direction that is being tested, so a tilt of the spins away from that direction has no exchange field.", "By the DFT code's own check, second variation's spin–orbit part may be off even in sign, through terms of higher order in the coupling or too coarse a k-mesh.", "The finest k-mesh has 10,368 points. The directions' energies are summed on it by tetrahedra, which have no smearing but converge more slowly with the k-mesh. The density, the spin and orbital moments and the elements' shares have a Gaussian smearing of 0.1 eV. The PAW data and the cutoff, of 528 eV, are the defaults of the DFT code.", "The remaining notes are on the crystal's structure and ground state.", "Another structure of this formula, one from the Materials Project in space group Fd-3m, lies 145 meV per atom below the crystal."]}, "run_times": {"this_property": ["r²SCAN single point (6 atoms, 384 k-points, spin-polarised): 14 s on 4 vCPUs (Intel Xeon).", "NumPy and SciPy, dipolar sum over the spin density: 2 s on 4 vCPUs (Intel Xeon).", "r²SCAN single point with force-theorem magnetic anisotropy, continued from the converged state, 2 runs (6 atoms, 384 k-points, spin-polarised): 3.1 min (3,072-point k-mesh for the non-self-consistent bands) and 6.9 min (10,368-point k-mesh for the non-self-consistent bands) on 4 vCPUs (Intel Xeon).", "Together these used 41 vCPU-minutes."]}}